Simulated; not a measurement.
{"formula": "Ca6As2PBr3", "space_group": "C2/m", "property": "relaxed structure and formation energy", "method": {"name": "r²SCAN+rVV10", "program": "dft"}, "notes": ["A learned potential took the relaxation's first steps, and DFT finished it. No distortion of lower symmetry was looked for, except any that an order of spins or orbitals brings, so the crystal may be unstable against one.", "The hull is built from a list of measured and predicted phases of these elements, in the same method. Most of those were relaxed by a learned potential and then loosely by DFT, which in a few left the potential's cell as it was.", "A label such as Ca1 counts that element's sites, in the structure's order.", "Our list of phases has no other structure of this formula, so none was compared.", "The gap in r²SCAN+rVV10 is typically 20 to 30% too narrow, by our tests."], "values": {"formation_energy_eV_per_atom": -1.804, "energy_above_hull_meV_per_atom": 7, "cohesive_energy_eV_per_atom": 4.09, "band_gap_eV": 1.74, "gap_is_direct": false, "least_direct_gap_eV": 2.05, "density_g_per_cm3": 3.34, "volume_Å3_per_atom": 27.42, "magnetic_order": "none", "dimensions_of_bonding": 3, "is_polar": false, "nearest_neighbours_Å": {"Ca–P": 2.83, "Ca–As": 2.87, "Ca–Br": 3.17}, "neighbours": {"Ca1": "1 P at 2.83 Å, 2 As at 2.87 Å and 3 Br (2 at 3.17 and 1 at 3.22 Å) [CaPAs₂Br₃ octahedron, angles 84 to 97°]", "Ca2": "1 P at 2.83 Å, 2 As at 2.87 Å and 3 Br (2 at 3.18 and 1 at 3.23 Å) [CaPAs₂Br₃ octahedron, angles 84 to 97°]", "As": "6 Ca at 2.87 Å", "P": "6 Ca at 2.83 Å", "Br1": "6 Ca (4 at 3.18 and 2 at 3.22 Å)", "Br2": "6 Ca (2 at 3.17, 2 at 3.18 and 2 at 3.23 Å)"}, "shortest_distances_of_other_pairs_Å": {"Ca–Ca": 3.78}, "lowest_mixture_of_other_formulas": [{"formula": "Ca2AsBr", "space_group": "C2/c", "share_of_atoms": 0.667, "formation_energy_eV_per_atom": -1.813, "structure_is_by_analogy": true}, {"formula": "Ca2PBr", "space_group": "R-3m", "share_of_atoms": 0.333, "formation_energy_eV_per_atom": -1.808, "structure_is_by_analogy": true}], "energy_above_that_mixture_meV_per_atom": 7}, "structure": {"cell": {"a": 7.383, "b": 12.788, "c": 7.391, "beta": 109.43}, "sites": [["Ca", "4i", 0.259, 0, 0.7918], ["Ca", "8j", 0.2336, 0.1641, 0.2085], ["As", "4g", 0, 0.3332, 0], ["P", "2a", 0, 0, 0], ["Br", "2d", 0, 0.5, 0.5], ["Br", "4h", 0, 0.1657, 0.5]], "relaxed_in": "r²SCAN+rVV10", "before_relaxation": {"source": "a calculated one from the Alexandria database", "space_group": "C2/m", "cell": {"a": 7.446, "b": 12.898, "c": 7.522, "beta": 109.26}, "sites": [["Ca", "4i", 0.259, 0, 0.7944], ["Ca", "8j", 0.2324, 0.1638, 0.2058], ["As", "4g", 0, 0.3332, 0], ["P", "2a", 0, 0, 0], ["Br", "2d", 0, 0.5, 0.5], ["Br", "4h", 0, 0.1654, 0.5]]}}, "notes_on_the_results": {"notes": ["Through its 2 As, 1 P and 3 Br, each Ca shares edges with 12 Ca, and corners with 6 Ca (Ca–P/As/Br–Ca 179 to 180°).", "The formation energy is relative to fcc Ca, grey As, black P (measured enthalpies usually start from red P or else from white P, which lies higher) and solid Br₂.", "No moments survive from a start with parallel spins.", "The band gap is indirect, from Γ to the zone-boundary point k = (0.5, 0.5, −0.5). The least direct gap lies at a point near k = (0.09, 1, −0.06). Here k is in the reciprocal axes of the conventional cell."], "on_the_method": {"known_error": "On compounds with a large volume per atom in our tests, it missed measured formation enthalpies by 0.06 eV per atom and volumes by 1.7% on average. Its competing phases and elements may have used any of our builds. Put on one zero, their energies agreed within 0.13 meV per atom in nine of ten, but about one magnetic run in fifty ended in another state."}}, "run_times": {"relaxation_and_ground_state": ["The learned potential PET-MAD, first guess at the structure, which DFT may not use (12 atoms): 14 s on 4 vCPUs (Intel Xeon).", "r²SCAN+rVV10 single point (12 atoms, 3×3×3 k-mesh, spin-polarised): 23 s on 4 vCPUs (Intel Xeon).", "r²SCAN+rVV10 single point (12 atoms, 5×5×5 k-mesh): 9 s on 16 vCPUs (Intel Xeon).", "r²SCAN+rVV10 relaxation (12 atoms, 3×3×3 k-mesh, 5 steps): 8 s on 16 vCPUs (Intel Xeon).", "r²SCAN+rVV10 single point with band energies (12 atoms, 3×3×3 k-mesh, bands at 77 k-points): 12 s on 16 vCPUs (Intel Xeon).", "r²SCAN+rVV10 single point with band energies, 2 runs (12 atoms, 3×3×3 k-mesh): 13 s (bands at 17 k-points) and 16 s (bands at 18 k-points) on 4 vCPUs (Intel Xeon).", "Together these used 12 vCPU-minutes."]}}